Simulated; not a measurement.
{"material": "Pmmn Cu₃Al(100) on I4₁/amd Sn(100)", "family": "joints between two conductors", "design": {"substrate": "Sn", "film": "Cu3Al", "fit": 1}, "method": "One abrupt interface between two stoichiometric slabs in vacuum, at 0 K, with the film strained to the substrate. Indices are on the axes of each space group's standard setting. Each crystal was relaxed beforehand in r²SCAN+rVV10 in VASP. The learned potential PET-MAD ranked its faces and endings, and with D3 chose the arrangement, and but for magnetic metals and some other magnets set the film's thinning and inner displacements and each slab's far face, which DFT holds as they are. r²SCAN+rVV10 in our DFT code (PAW, 480 eV, dipole correction) relaxed up to 6 Å on each side of the interface, and the same atoms of each slab alone, for up to three pairs of endings. The values are those of the pair with the highest work of separation less the cost of its two cuts, which is the potential's less what the bare slabs gain in DFT.", "check_against_measurements": {"summary": "The works were compared with published values for 30 pairs. The 6 pairs of solid elements, whose values rest on estimated surface energies, were 0.27 J/m² off (root mean square), but the 24 of a metal on a carbide, nitride or boride, mostly measured as liquid drops and then raised by 28% (the median by which the solid metals' calculated surface energies exceed their liquids' measured surface tensions), were 1.3 J/m² too high on average, and their differences hardly beat predicting none (1.15 against 1.26 J/m²). The work functions of 41 faces, nearly all of elements, were 0.31 eV off, and 0.11 eV too low on average. Works between other compounds, and the distance, are unchecked. About a fifth of the library was added after this comparison: most of its magnets, ordered alloys and semimetals, every crystal of over 24 atoms, and those with Pr, Nd or a noble gas.", "properties": {"work of separation": {"bar": "missed, with an error in a change of 1.18 J/m², against a bar of 0.45 and 1.44 for predicting no change", "least_change_taken_as_resolved": "1.45 J/m²"}, "contact potential": {"bar": "missed, with an error in a change of 0.41 eV, against a bar of 0.30 and 0.82 for predicting no change", "least_change_taken_as_resolved": "0.45 eV"}}}, "warnings": ["Nothing tests how far the two crystals would react in time, or whether this interface could be grown. Other faces, endings or oxygen contents can give very different values."], "substrate": {"formula": "Sn", "space_group": "I4_1/amd", "lattice_lengths_A": [5.836, 5.836, 3.185], "face": "(100)", "cells_in_the_ending": 1, "outer_planes_before_relaxing": "Sn₂, Sn₂ at 2.9 Å", "bare_work_function_eV": 4.05}, "film": {"formula": "Cu3Al", "space_group": "Pmmn", "lattice_lengths_A": [4.175, 5.096, 4.498], "face": "(100)", "cells_in_the_ending": 1, "outer_planes_before_relaxing": "Cu₃Al, Cu₃Al at 2.1 Å", "on_the_relaxed_bare_face": "each element's outermost atom lies at a depth of 0.0 Å for Al and 0.1 Å for Cu", "note": "The lattice lengths are the unstrained crystal's, and the bare levels the strained film's.", "bare_work_function_eV": 4.94}, "fit": "4 cells of Cu₃Al(100) on 5 of Sn(100), with [01-1] along [01-1], in 93.0 Å² and 136 atoms; the film is strained by +4.6% and −3.1% in the plane and −0.5% along its normal", "values": {"work_of_separation_J_per_m2": 1.75, "shortest_distance_across_A": 2.61, "contact_potential_eV": 0.89}, "standard_errors": {}, "definitions": {"work_of_separation_J_per_m2": "The energy to part the interface into two relaxed slabs, with the film still strained.", "shortest_distance_across_A": "The shortest distance between an atom of the substrate and one of the film.", "contact_potential_eV": "The film's work function less the substrate's, on the bare faces that join."}, "search": ["the learned potential PET-MAD, with D3's dispersion, relaxed 32 placings, and has a work of separation of 2.01 J/m² for this one", "Sn ends, before relaxing and in one cell of its face, in Sn₂, Sn₂ at 2.9 Å", "Cu₃Al ends, before relaxing and in one cell of its face, in Cu₃Al, Cu₃Al at 2.1 Å"], "other_endings": [], "bonding": "shortest distance across 2.61 Å (Cu–Sn, the film's atom first); contacts within 1.17 times their covalent radii and 0.7 Å of both atoms' shortest: Cu–Sn 23.7 per nm² at 2.61–3.07 Å, Al–Sn 6.5 per nm² at 2.77–2.99 Å", "structure": {"cell_A": [[3.185, 5.836, 0.0], [-12.741, 5.836, 0.0], [0.0, 0.0, 34.56]], "symbols": "Sn Sn Sn Sn Sn Sn Sn Sn Sn Sn Sn Sn Sn Sn Sn Sn Sn Sn Sn Sn Sn Sn Sn Sn Sn Sn Sn Sn Sn Sn Sn Sn Sn Sn Sn Sn Sn Sn Sn Sn Cu Cu Cu Al Cu Cu Cu Al Cu Cu Cu Al Cu Cu Cu Al Cu Cu Cu Al Cu Cu Cu Al Cu Cu Cu Al Cu Cu Cu Al Cu Cu Cu Al Cu Cu Cu Al Cu Cu Cu Al Cu Cu Cu Al Cu Cu Cu Al Cu Cu Cu Al Cu Cu Cu Al Cu Cu Cu Al Cu Cu Cu Al Cu Cu Cu Al Cu Cu Cu Al Cu Cu Cu Al Cu Cu Cu Al Cu Cu Cu Al Cu Cu Cu Al Cu Cu Cu Al", "substrate_atoms": 40, "positions_from_the_learned_potential_A": [[-6.81, 8.76, 6.58], [-9.99, 5.84, 6.62], [-8.61, 5.84, 9.34], [-8.13, 8.75, 9.32], [-7.1, 8.77, 12.22], [-9.6, 5.84, 12.29], [-8.81, 5.94, 15.27], [-7.86, 8.78, 15.17], [-3.62, 8.76, 6.58], [-6.81, 5.84, 6.62], [-5.42, 5.84, 9.34], [-4.95, 8.75, 9.32], [-3.92, 8.75, 12.24], [-6.44, 5.83, 12.24], [-5.74, 5.6, 15.18], [-4.83, 8.69, 15.18], [-3.62, 2.92, 6.58], [-3.62, 5.84, 6.62], [-2.24, 5.84, 9.34], [-4.95, 2.92, 9.32], [-3.9, 2.91, 12.18], [-3.26, 5.84, 12.24], [-2.75, 5.97, 15.23], [-4.56, 2.74, 15.14], [-9.99, 8.76, 6.58], [2.75, 5.84, 6.62], [-11.79, 5.84, 9.34], [1.42, 2.92, 9.32], [-10.29, 8.75, 12.25], [3.11, 5.83, 12.22], [-12.15, 5.7, 15.2], [-11.22, 8.61, 15.19], [-0.44, 2.92, 6.58], [-0.44, 5.84, 6.62], [0.95, 5.84, 9.34], [-1.76, 2.92, 9.32], [-0.76, 2.93, 12.3], [-0.06, 5.84, 12.24], [0.83, 6.08, 15.16], [-1.51, 3.24, 15.27], [-10.53, 5.53, 27.89], [-6.16, 4.44, 27.89], [-5.36, 9.54, 27.87], [-8.14, 6.27, 27.98], [-3.99, 9.03, 25.82], [-6.76, 5.74, 25.84], [-9.15, 5.04, 25.83], [-6.38, 8.3, 25.84], [-10.54, 5.5, 23.77], [-6.18, 4.42, 23.78], [-5.39, 9.51, 23.78], [-8.15, 6.23, 23.78], [-3.99, 9.04, 21.73], [-6.74, 5.75, 21.72], [-9.14, 5.03, 21.73], [-6.38, 8.3, 21.71], [-10.55, 5.49, 19.7], [-6.22, 4.42, 19.67], [-5.4, 9.52, 19.69], [-8.15, 6.26, 19.68], [-4.02, 9.03, 17.65], [-6.79, 5.74, 17.6], [-9.17, 5.03, 17.69], [-6.38, 8.29, 17.65], [-4.16, 2.61, 27.89], [0.21, 1.52, 27.89], [1.01, 6.62, 27.87], [-1.77, 3.35, 27.98], [2.38, 6.11, 25.82], [-0.39, 2.82, 25.84], [-2.78, 2.12, 25.83], [-0.01, 5.38, 25.84], [-4.17, 2.58, 23.77], [0.19, 1.51, 23.78], [0.98, 6.59, 23.78], [-1.78, 3.32, 23.78], [2.38, 6.13, 21.71], [-0.38, 2.83, 21.72], [-2.76, 2.12, 21.71], [-0.01, 5.4, 21.71], [-4.14, 2.56, 19.63], [0.19, 1.51, 19.66], [1.0, 6.61, 19.63], [-1.77, 3.33, 19.65], [2.38, 6.08, 17.55], [-0.37, 2.81, 17.61], [-2.78, 2.11, 17.48], [-0.03, 5.34, 17.68], [0.62, 4.07, 27.89], [-7.75, 8.81, 27.89], [-10.14, 8.08, 27.87], [-9.73, 10.64, 27.98], [-8.76, 7.57, 25.82], [-8.35, 10.12, 25.84], [-10.74, 9.41, 25.83], [-11.16, 6.84, 25.84], [0.61, 4.04, 23.77], [-7.78, 8.8, 23.78], [-10.16, 8.05, 23.78], [-9.74, 10.61, 23.78], [-8.77, 7.59, 21.73], [-8.34, 10.13, 21.72], [-10.73, 9.41, 21.72], [-11.16, 6.85, 21.72], [0.63, 4.03, 19.68], [-7.8, 8.82, 19.65], [-10.13, 8.03, 19.67], [-9.74, 10.62, 19.65], [-8.76, 7.58, 17.52], [-8.36, 10.13, 17.55], [-10.73, 9.36, 17.65], [-11.14, 6.82, 17.66], [-5.75, 6.99, 27.89], [-1.38, 5.9, 27.89], [-3.77, 5.16, 27.87], [-3.36, 7.72, 27.98], [-2.39, 4.65, 25.82], [-1.98, 7.2, 25.84], [-4.37, 6.5, 25.83], [-4.79, 3.93, 25.84], [-5.76, 6.96, 23.77], [-1.4, 5.88, 23.78], [-3.79, 5.13, 23.78], [-3.37, 7.69, 23.78], [-2.4, 4.67, 21.72], [-1.97, 7.21, 21.72], [-4.36, 6.49, 21.71], [-4.78, 3.92, 21.7], [-5.74, 6.94, 19.65], [-1.42, 5.9, 19.65], [-3.8, 5.13, 19.65], [-3.36, 7.69, 19.65], [-2.41, 4.66, 17.58], [-1.99, 7.22, 17.55], [-4.39, 6.49, 17.49], [-4.83, 3.96, 17.67]], "relaxed_positions_A": [[-6.81, 8.76, 6.58], [-9.99, 5.84, 6.62], [-8.61, 5.84, 9.34], [-8.13, 8.75, 9.32], [-7.13, 8.77, 12.19], [-9.61, 5.85, 12.27], [-8.78, 5.94, 15.27], [-7.85, 8.79, 15.15], [-3.62, 8.76, 6.58], [-6.81, 5.84, 6.62], [-5.42, 5.84, 9.34], [-4.95, 8.75, 9.32], [-3.96, 8.74, 12.24], [-6.44, 5.84, 12.24], [-5.71, 5.57, 15.18], [-4.81, 8.71, 15.2], [-3.62, 2.92, 6.58], [-3.62, 5.84, 6.62], [-2.24, 5.84, 9.34], [-4.95, 2.92, 9.32], [-3.93, 2.92, 12.17], [-3.26, 5.83, 12.22], [-2.72, 5.96, 15.21], [-4.55, 2.72, 15.14], [-9.99, 8.76, 6.58], [2.75, 5.84, 6.62], [-11.79, 5.84, 9.34], [1.42, 2.92, 9.32], [-10.36, 8.75, 12.26], [3.12, 5.82, 12.21], [-12.13, 5.69, 15.2], [-11.18, 8.54, 15.24], [-0.44, 2.92, 6.58], [-0.44, 5.84, 6.62], [0.95, 5.84, 9.34], [-1.76, 2.92, 9.32], [-0.78, 2.92, 12.26], [-0.07, 5.84, 12.23], [0.83, 6.11, 15.16], [-1.48, 3.25, 15.25], [-10.54, 5.53, 27.92], [-6.17, 4.44, 27.92], [-5.37, 9.54, 27.9], [-8.15, 6.26, 28.0], [-3.99, 9.03, 25.85], [-6.77, 5.74, 25.86], [-9.15, 5.04, 25.86], [-6.39, 8.3, 25.86], [-10.54, 5.5, 23.8], [-6.19, 4.42, 23.8], [-5.39, 9.51, 23.8], [-8.16, 6.23, 23.8], [-4.0, 9.03, 21.74], [-6.76, 5.73, 21.74], [-9.15, 5.02, 21.75], [-6.39, 8.29, 21.73], [-10.54, 5.48, 19.71], [-6.21, 4.42, 19.69], [-5.4, 9.52, 19.7], [-8.14, 6.26, 19.69], [-4.01, 9.03, 17.67], [-6.78, 5.74, 17.6], [-9.16, 5.03, 17.69], [-6.37, 8.29, 17.65], [-4.16, 2.61, 27.92], [0.2, 1.52, 27.92], [1.0, 6.62, 27.9], [-1.77, 3.35, 28.0], [2.38, 6.11, 25.85], [-0.4, 2.82, 25.86], [-2.78, 2.12, 25.86], [-0.02, 5.38, 25.86], [-4.17, 2.58, 23.8], [0.18, 1.5, 23.8], [0.98, 6.59, 23.8], [-1.78, 3.32, 23.8], [2.37, 6.13, 21.74], [-0.4, 2.82, 21.74], [-2.78, 2.11, 21.73], [-0.01, 5.38, 21.73], [-4.14, 2.55, 19.65], [0.2, 1.52, 19.66], [1.01, 6.62, 19.63], [-1.78, 3.34, 19.66], [2.39, 6.09, 17.54], [-0.38, 2.8, 17.6], [-2.78, 2.12, 17.49], [-0.02, 5.35, 17.67], [0.61, 4.07, 27.92], [-7.76, 8.81, 27.92], [-10.14, 8.08, 27.9], [-9.74, 10.64, 28.0], [-8.77, 7.57, 25.85], [-8.36, 10.12, 25.86], [-10.74, 9.41, 25.86], [-11.17, 6.84, 25.86], [0.6, 4.04, 23.8], [-7.78, 8.8, 23.8], [-10.17, 8.05, 23.8], [-9.75, 10.61, 23.8], [-8.78, 7.58, 21.76], [-8.36, 10.1, 21.74], [-10.74, 9.4, 21.73], [-11.17, 6.84, 21.74], [0.62, 4.03, 19.7], [-7.79, 8.82, 19.66], [-10.13, 8.03, 19.69], [-9.75, 10.64, 19.67], [-8.76, 7.57, 17.53], [-8.36, 10.11, 17.57], [-10.73, 9.36, 17.68], [-11.13, 6.81, 17.68], [-5.76, 6.99, 27.92], [-1.39, 5.9, 27.92], [-3.77, 5.16, 27.9], [-3.37, 7.72, 28.0], [-2.4, 4.65, 25.85], [-1.99, 7.2, 25.86], [-4.37, 6.49, 25.86], [-4.79, 3.92, 25.86], [-5.77, 6.96, 23.8], [-1.41, 5.88, 23.8], [-3.8, 5.13, 23.8], [-3.38, 7.69, 23.8], [-2.41, 4.67, 21.73], [-1.99, 7.19, 21.74], [-4.37, 6.47, 21.74], [-4.79, 3.91, 21.72], [-5.73, 6.95, 19.66], [-1.4, 5.9, 19.66], [-3.8, 5.14, 19.65], [-3.36, 7.69, 19.67], [-2.4, 4.67, 17.58], [-1.99, 7.22, 17.56], [-4.39, 6.49, 17.49], [-4.82, 3.95, 17.67]], "largest_force_eV_per_A": 0.027}, "run_times": ["structure search with the learned potential PET-MAD and D3 (136 atoms): 163 s on 16 vCPUs (Intel Xeon).", "r²SCAN+rVV10 relaxation of a slab in our DFT code, 3 runs (40 to 136 atoms): 128 to 584 s each on 16 vCPUs (Intel Xeon).", "r²SCAN+rVV10 single point of a slab in our DFT code, 3 runs (40 to 136 atoms): 43 to 391 s each on 16 vCPUs (Intel Xeon)."]}